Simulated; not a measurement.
{"title": "A matched pair for the selective deposition of Ru: Ru(tmm)(CO)₃, with SiMe₃(NMe₂) as the inhibitor, on Cu(111) and on SiOCH", "precursor": "Ru(tmm)(CO)₃ [tricarbonyl(trimethylenemethane)ruthenium]", "inhibitor": "SiMe₃(NMe₂) [(dimethylamino)trimethylsilane]", "co-reactant": "H₂ [hydrogen]", "series": ["Selective deposition: each precursor, after SiMe₃(NMe₂) [(dimethylamino)trimethylsilane], on two surfaces. The first is bare Cu(111), and the second is methylated amorphous SiO₂ (a model of SiOCH), with 2.8 Si–CH₃ and 1.4 OH per nm²", "Selective deposition: Ru(tmm)(CO)₃ [tricarbonyl(trimethylenemethane)ruthenium], after each inhibitor, on two surfaces. The first is bare Cu(111), and the second is methylated amorphous SiO₂ (a model of SiOCH), with 2.8 Si–CH₃ and 1.4 OH per nm²"], "method": "Plane-wave PAW DFT, on periodic slabs. Learned potentials quenched any glass and proposed the poses and paths, and r²SCAN+rVV10 refined the lowest, so it gives the structures, bond lengths and charges. The other functionals' energies are single points on those structures, with hybrids only where the slab has a gap. A lower pose or path may exist, and only a few sorts of first reaction were searched. On a layer those were up to three sorts at what is left of the surface, and one attack on the inhibitor.", "known_errors": "Such calculations failed our test of whether they predict a measured selectivity. A kinetic rule, which we fixed beforehand, turned their energies into a call of growth on one surface, on the other, or with no selectivity. It was right for 22 of 50 published cases (44%), where always saying “no selectivity” is right for 25. Of the 25 selective cases it got 6 and had 3 backwards, and it called 9 of the other 25 selective. Where all the functionals agreed it was right for 19 of 38. On 24 further cases it got 11, as does that same guess. This tests the slabs, the energies and that rule together, and says nothing of any one energy's accuracy. The simpler comparisons of rates that are given here weren't tested themselves, and neither they nor the methods' agreement should be read as a forecast of whether or where a film grows. Each surface is one small, ideal patch, which is taken to stay as it is. A rate is that of the most reactive site that was found, however scarce, so a face with few such sites can seem as reactive as one with many. Steps, grain boundaries, dirt, later reactions, the precursor's decomposition in the gas and the growth of nuclei are left out, so a ratio of first steps' rates isn't a film's selectivity. This method's transition states missed our check against measurements: r²SCAN+rVV10 put 18 of 19, mostly of small molecules on silicon and metals, lower against the gas than experiments do, and was off by 0.38 eV on average (76% of their mean size, or 3.7 decades in a rate at 250 °C), and rev-vdW-DF2 by 0.30 eV (59%). A second check judged r²SCAN+rVV10's mean errors by pass marks that we fixed beforehand. Its measurements are mostly of small molecules, and its desorptions mostly of weakly bound ones, near 200 K. The 55 free-energy barriers to desorption from metals were 22% off, mostly too high, which passes, but is no better than guessing one value for all (rev-vdW-DF2 was 30% off, mostly too low, and misses). Without Au and Ag r²SCAN+rVV10's error is 32%, which would miss. The 31 on bare oxides and graphite were 18% off, which passes (rev-vdW-DF2 was 29% off, and misses). The 20 prefactors of desorption were 1.5 decades off, mostly too high, which only just passes, but is no better than guessing one value for all. The 16 free-energy barriers to a first reaction on metals were 26% off, mostly too low, which misses (rev-vdW-DF2 was 26% off, mostly too low, and misses). The 14 free-energy barriers to a layer's decomposition on metals were 51% off, mostly too high, which misses, and is no better than guessing one value for all (rev-vdW-DF2 was 50% off, and misses). The worst was four times too high, in a perfect layer that left its fragments no free site, and 3 more layers gave no value. The 10 chances that a precursor reacts at a collision were 4.2 decades off, too high in 8, which misses, and is no better than guessing one value for all (rev-vdW-DF2 was 4.0 decades off, too high in 8, and misses). About half of those references are our estimates from the dose that saturates a face, whereas the calculation is for its best site. The 12 chances that H₂ or CH₄ reacts at a collision with a metal were 1.6 decades off, too high in 12, which passes (rev-vdW-DF2 was 1.0 decades off, too high in 10, and passes). The 43 full layers' densities were 27% off, which misses. On metals the outcome was right for 42 of 43 molecules that react on heating, and 18 of 27 that leave whole, which misses. Another 5 of its slowest cases hadn't ended. No rate was checked for a precursor of Mo, Ru or Hf, on a native oxide, or for any precursor on a layer. The SiOCH slab may not be in its lowest form. ", "definitions": "Energies are electronic ones, in eV, with no zero-point term. A binding energy, a top and a reaction energy count from the surface and the molecule apart, and are negative where they lie lower. A reaction's top is its highest saddle, or what stands in for one, and its products may lie higher still. Its barrier is that top above the whole molecule's bound state, as it's given. No barrier was searched between that state and the gas or a path's start, so the desorption barrier is taken as the binding's size. A reaction's values are those of the site where its path was followed, and its product may lie lower at another. A table of the fastest reaction's rates takes each method's own fastest at each temperature. But on a layer each reaction's way in from the gas was followed too, and gives the top where it's the harder step. A layer's loss counts from the intact layer, with any co-reactant apart. It's that of one of the better-held molecules, so a weaker one may go sooner, and the last ones later. A method that has no value for it is given r²SCAN+rVV10's in the fates. Those and the uptakes are a freshly dosed layer's, before any co-reactant. A star marks what is bound to the surface, and ·H a molecule or ligand that has taken up a hydrogen.", "rates": {"about": "Rates are by transition-state theory, from each named method's energies on r²SCAN+rVV10's structures, with a value for each temperature. The spread is the range of the methods' logarithms. rev-vdW-DF2 and optB88-vdW are close kin, so their agreement shows little. Gases are ideal, with their translation, rigid rotation, symmetry number and spin. Calculated vibrations are r²SCAN+rVV10's harmonic ones, of the whole molecule and of the surface's light atoms that it engages. A small imaginary one counts as real, and any under 50 cm⁻¹ is raised to that. Estimated vibrations come from a rule of ours, which turns a gas's rigid motions into soft vibrations and is fitted to calculated ones, so their prefactors are only typical ones. On 919 calculated states, most of them outside that fit, it misses the free energy's thermal part by 12% on average (about 13-fold in a rate at 280 °C), and by far more with bulky ligands, so it's shifted to match a like calculated state where there is one. For a bulky precursor that is bonded or reacting on an insulator's layer, that shift instead comes from fits of ours to how tightly its structure is held, made on about 4,000 calculated states. With each face left out in turn, they miss those states' thermal part by 5% on average (about threefold in a rate at 250 °C). They're less sure in the most crowded states, and at a top that is no saddle. Every site is taken to cover 0.2 nm², to match the calculated one, to ignore its neighbours and to trap each molecule that strikes it while it's empty. Desorption follows from that by detailed balance. “At once” marks a constant over kT/h, about 10¹³ s⁻¹, where this theory fails and no spread is given. A reaction's rate is how fast an unreacted site is converted for good, if that were its only reaction. A product can fall back until its by-product leaves, or until a further step uses it up, which is assumed to take a second. Only the time that a site spends unreacted is counted, unless a reaction's note says otherwise, so a rate can exceed that step's. A layer's group that leaves as a molecule counts as lost only once it's in the gas. An H atom that splits off an arriving molecule on a metal is assumed not to return. The rate includes the wait for a molecule, so it can't exceed the collisions, and methods that all reach that limit may still differ on the barrier. Tunnelling, other conformers and a weakly bound molecule's free gliding are left out, so the spread isn't the whole error. These are single steps on an ideal face, and not rates of growth.", "celsius": [150, 250, 350], "pressures_Pa": {"precursor": 10, "inhibitor": 100, "co-reactant": 100}}, "surfaces": {"Cu(111)": {"is": "bare Cu(111)", "work_function_eV": {"r²SCAN+rVV10": 4.93}}, "SiOCH": {"is": "methylated amorphous SiO₂ (a model of SiOCH), with 2.8 Si–CH₃ and 1.4 OH per nm²", "note": "This is one patch of 1.5 nm² of one glass, whose sites differ from each other and from other patches'. It has strained small rings, and hollows about 5 Å deep. Its methyls are all on top, where a real low-k film also has them inside, and often pores.", "slab's_band_edges_from_the_vacuum_eV": {"r²SCAN+rVV10": {"highest_filled": -7.73, "lowest_empty": -1.43}, "HSE06-D3(BJ)": {"highest_filled": -8.57, "lowest_empty": -1.24}}}}, "precursor_on_the_clean_surfaces": {"Cu(111)": {"cell": "0.88 nm², 64 atoms before the gas, 4×4 k-points and 540 eV", "doubts": ["Some of these results are doubtful; see the notes after them."], "whole_molecule": {"held_by": "3 bonds between its C and the face's Cu and 3 bonds between its Ru and the face's Cu", "shortest_distances_Å": {"its C to the face's Cu": 1.97, "its Ru to the face's Cu": 2.8}, "its_most_stretched_bond": "Ru–C, by 7%", "bader_charge_of_the_bound_molecule_e": -0.49, "binding_energy_eV": {"r²SCAN+rVV10": -0.74, "rev-vdW-DF2": -0.19, "optB88-vdW": -0.2, "spread": "0.55 eV (74%)"}, "vibrations": "calculated", "desorption": {"log10_prefactor_per_second_at_250_C": 18.4, "log10_rate_constant_per_second": {"r²SCAN+rVV10": [10.4, 11.9, 12.9], "rev-vdW-DF2": ["at once", "at once", "at once"], "optB88-vdW": ["at once", "at once", "at once"]}}}, "fastest_reaction_by_r²SCAN+rVV10_at_250_C": {"equation": "Ru(tmm)(CO)₃ → Ru(tmm)(CO)₂* + CO*", "doubts": ["Its top is the highest structure on the lowest way through all that DFT's search calculated, and may be no true saddle.", "Some of these results are doubtful; see the notes after them."], "sort": "scission of its Ru–CO bond", "lengths_at_its_top_Å": {"Ru–C, parting": 2.1}, "bader_charge_of_the_gas's_atoms_at_its_end_e": -0.65, "barrier_eV": {"r²SCAN+rVV10": 0.12, "rev-vdW-DF2": 0.14, "optB88-vdW": 0.16, "spread": "0.04 eV (33%)"}, "top_eV": {"r²SCAN+rVV10": -0.62, "rev-vdW-DF2": -0.05, "optB88-vdW": -0.04, "spread": "0.58 eV (94%)"}, "reaction_energy_eV": {"r²SCAN+rVV10": -1.67, "rev-vdW-DF2": -1.08, "optB88-vdW": -1.12, "spread": "0.59 eV (35%)"}, "vibrations": "calculated", "log10_prefactor_per_second_at_250_C": 13.4, "notes_on_the_results": {"doubts": ["An approximate top stands in for its transition state, so its rate is rough. By r²SCAN+rVV10 at 250 °C its product mostly falls back, so its rate rests on the assumed further step, and would be higher if that is quicker, as when its parts move apart on the metal or one of them desorbs."]}}, "other_reactions": [{"equation": "Ru(tmm)(CO)₃ → Ru(CO)₃* + tmm*", "doubts": ["Some of these results are doubtful; see the notes after them."], "r²SCAN+rVV10": {"top_eV": -0.54, "reaction_energy_eV": -1.66}, "notes_on_the_results": {"doubts": ["At 250 °C its product mostly falls back.", "One of its bonds parts where no saddle was located, so its saddle is that of another stage.", "Its saddle is very loose, or another motion's.", "On its path the molecule comes near its periodic image, so the values include that contact."]}}, {"equation": "Ru(tmm)(CO)₃ → C₇H₅O₃Ru* + H*, by C–H scission", "r²SCAN+rVV10": {"top_eV": -0.05, "reaction_energy_eV": -0.54}}], "notes_on_the_results": {"doubts": ["The lowest pose, at -1.38 eV in r²SCAN+rVV10, has one of the molecule's own bonds open. It isn't taken as the bound molecule, as a reaction's path opens such a bond on its way. That can be easy, and a molecule that settles in that pose is held more firmly, and may face higher barriers, than is given."]}}, "SiOCH": {"cell": "1.45 nm², 109 atoms before the gas, 1×1 k-points and 540 eV", "whole_molecule": {"held_by": "1 hydrogen bond between its O and the face's H", "shortest_distances_Å": {"its O to the face's H": 2.1}, "bader_charge_of_the_bound_molecule_e": 0.0, "binding_energy_eV": {"r²SCAN+rVV10": -0.62, "rev-vdW-DF2": -0.55, "optB88-vdW": -0.78, "HSE06-D3(BJ)": -0.7, "ωB97M-V": -0.64, "spread": "0.23 eV (37%)"}, "vibrations": "calculated", "desorption": {"log10_prefactor_per_second_at_250_C": 17.4, "log10_rate_constant_per_second": {"r²SCAN+rVV10": [11.4, 12.6, "at once"], "rev-vdW-DF2": [12.3, "at once", "at once"], "optB88-vdW": [9.5, 11.0, 12.0], "HSE06-D3(BJ)": [10.5, 11.8, 12.7], "ωB97M-V": [11.2, 12.4, "at once"], "spread": [2.8, null, null]}}}, "fastest_reaction_by_r²SCAN+rVV10_at_250_C": {"equation": "O–H* + Ru(tmm)(CO)₃ → O–Ru(CO)₃(tmm·H)*", "doubts": ["Some of these results are doubtful; see the notes after them."], "sort": "addition of the face's O–H to its tmm ligand and its Ru", "lengths_at_its_top_Å": {"O–H, parting": 0.99, "H–C, forming": 1.87, "Ru–O, forming": 2.7}, "bader_charge_of_the_gas's_atoms_at_its_end_e": 0.73, "barrier_eV": {"r²SCAN+rVV10": 1.07, "rev-vdW-DF2": 1.01, "optB88-vdW": 1.0, "HSE06-D3(BJ)": 1.14, "ωB97M-V": 1.27, "spread": "0.27 eV (25%)"}, "top_eV": {"r²SCAN+rVV10": 0.46, "rev-vdW-DF2": 0.47, "optB88-vdW": 0.22, "HSE06-D3(BJ)": 0.44, "ωB97M-V": 0.63, "spread": "0.41 eV (89%)"}, "reaction_energy_eV": {"r²SCAN+rVV10": -0.94, "rev-vdW-DF2": -0.77, "optB88-vdW": -1.09, "HSE06-D3(BJ)": -0.95, "ωB97M-V": -1.05, "spread": "0.32 eV (34%)"}, "vibrations": "calculated", "log10_prefactor_per_second_at_250_C": 13.0, "notes_on_the_results": {"doubts": ["By r²SCAN+rVV10 at 250 °C its product mostly falls back, so its rate rests on the assumed further step, and would be higher if that is quicker.", "Its saddle is very loose, or another motion's.", "Its reaction energy is that of a lower form of the product, to which no way was calculated."]}}, "other_reactions": [{"equation": "Ru(tmm)(CO)₃ → Ru(tmm)(CO)₂* + CO", "r²SCAN+rVV10": {"top_eV": 1.2, "reaction_energy_with_the_by_product_in_the_gas_eV": 1.17}}]}}, "inhibitor_on_the_clean_surfaces": {"Cu(111)": {"cell": "0.88 nm², 64 atoms before the gas, 4×4 k-points and 510 eV", "whole_molecule": {"held_by": "no bond or hydrogen bond, going by distances", "shortest_distances_Å": {"its N to the face's Cu": 2.36}, "its_most_stretched_bond": "Si–N, by 4%", "bader_charge_of_the_bound_molecule_e": 0.0, "binding_energy_eV": {"r²SCAN+rVV10": -0.93, "rev-vdW-DF2": -0.66, "optB88-vdW": -0.81, "spread": "0.27 eV (29%)"}, "vibrations": "calculated", "desorption": {"log10_prefactor_per_second_at_250_C": 18.0, "log10_rate_constant_per_second": {"r²SCAN+rVV10": [7.8, 9.7, 11.0], "rev-vdW-DF2": [11.0, 12.4, "at once"], "optB88-vdW": [9.2, 10.9, 12.0], "spread": [3.2, 2.7, null]}}}, "fastest_reaction_by_r²SCAN+rVV10_at_250_C": {"equation": "SiMe₃(NMe₂) → C₅H₁₄NSi* + H*, by C–H scission", "doubts": ["Some of these results are doubtful; see the notes after them."], "sort": "scission of one of its C–H bonds", "lengths_at_its_top_Å": {"C–H, parting": 2.1}, "bader_charge_of_the_gas's_atoms_at_its_end_e": -0.26, "barrier_eV": {"r²SCAN+rVV10": 0.96, "rev-vdW-DF2": 0.87, "optB88-vdW": 0.94, "spread": "0.09 eV (9%)"}, "top_eV": {"r²SCAN+rVV10": 0.03, "rev-vdW-DF2": 0.21, "optB88-vdW": 0.13, "spread": "0.18 eV"}, "reaction_energy_eV": {"r²SCAN+rVV10": -0.37, "rev-vdW-DF2": -0.09, "optB88-vdW": -0.17, "spread": "0.28 eV (76%)"}, "vibrations": "calculated", "log10_prefactor_per_second_at_250_C": 13.2, "notes_on_the_results": {"doubts": ["By r²SCAN+rVV10 at 250 °C its H could return within a second, so its rate holds only if that H is carried off."]}}, "log10_rate_of_the_fastest_reaction_per_site_per_second": {"r²SCAN+rVV10": [0.8, 0.7, 0.7], "rev-vdW-DF2": [-1.3, -1.0, -0.8], "optB88-vdW": [-0.3, -0.2, -0.1], "spread": [2.1, 1.7, 1.5]}, "other_reactions": [{"equation": "SiMe₃(NMe₂) → SiMe₃* + NMe₂*", "r²SCAN+rVV10": {"top_eV": 0.87, "reaction_energy_eV": -0.45}}]}, "SiOCH": {"cell": "1.45 nm², 109 atoms before the gas, 1×1 k-points and 540 eV", "whole_molecule": {"held_by": "1 hydrogen bond between its N and the face's H", "shortest_distances_Å": {"its N to the face's H": 1.68}, "bader_charge_of_the_bound_molecule_e": 0.08, "binding_energy_eV": {"r²SCAN+rVV10": -0.84, "rev-vdW-DF2": -0.79, "optB88-vdW": -0.98, "HSE06-D3(BJ)": -0.88, "ωB97M-V": -0.82, "spread": "0.19 eV (23%)"}, "vibrations": "calculated", "desorption": {"log10_prefactor_per_second_at_250_C": 18.2, "log10_rate_constant_per_second": {"r²SCAN+rVV10": [9.3, 11.0, 12.2], "rev-vdW-DF2": [9.9, 11.5, 12.6], "optB88-vdW": [7.6, 9.7, 11.0], "HSE06-D3(BJ)": [8.8, 10.6, 11.8], "ωB97M-V": [9.5, 11.2, 12.3], "spread": [2.3, 1.8, 1.6]}}}, "fastest_reaction_by_r²SCAN+rVV10_at_250_C": {"equation": "O–H* + SiMe₃(NMe₂) → O–SiMe₃* + HNMe₂", "sort": "exchange of its NMe₂ with the face's O–H", "lengths_at_its_top_Å": {"O–H, parting": 1.65, "H–N, forming": 1.05, "Si–O, forming": 2.31}, "barrier_eV": {"r²SCAN+rVV10": 0.56, "rev-vdW-DF2": 0.52, "optB88-vdW": 0.49, "HSE06-D3(BJ)": 0.58, "ωB97M-V": 0.5, "spread": "0.09 eV (16%)"}, "top_eV": {"r²SCAN+rVV10": -0.28, "rev-vdW-DF2": -0.27, "optB88-vdW": -0.49, "HSE06-D3(BJ)": -0.3, "ωB97M-V": -0.32, "spread": "0.22 eV (79%)"}, "reaction_energy_with_the_by_product_in_the_gas_eV": {"r²SCAN+rVV10": -1.0, "rev-vdW-DF2": -0.93, "optB88-vdW": -1.06, "HSE06-D3(BJ)": -1.07, "ωB97M-V": -1.02, "spread": "0.14 eV (14%)"}, "desorption_barrier_of_the_by_product_eV": {"r²SCAN+rVV10": 0.41, "rev-vdW-DF2": 0.4, "optB88-vdW": 0.57, "HSE06-D3(BJ)": 0.46, "ωB97M-V": 0.45, "spread": "0.17 eV (41%)"}, "vibrations": "calculated", "log10_prefactor_per_second_at_250_C": 11.9}, "log10_rate_of_the_fastest_reaction_per_site_per_second": {"r²SCAN+rVV10": [0.6, 0.3, 0.0], "rev-vdW-DF2": [0.5, 0.2, 0.0], "optB88-vdW": [3.0, 2.2, 1.7], "HSE06-D3(BJ)": [0.8, 0.4, 0.2], "ωB97M-V": [1.1, 0.6, 0.4], "spread": [2.5, 2.0, 1.7]}}}, "inhibitor_layers": {"Cu(111)": {"form": "a layer of SiC₅H₁₄N from SiMe₃(NMe₂), held by C–Cu bonds (SiMe₃(NMe₂) → SiC₅H₁₄N* + ½ H₂)", "height_Å": 6.2, "bonds_to_the_face": {"C–Cu": {"for_each_molecule": 1.5, "mean_Å": 2.17}, "N–Cu": {"for_each_molecule": 0.2, "mean_Å": 2.19}}, "share_of_the_face_hidden_from_above": 0.98, "widest_opening_from_above_Å": 0.5, "widest_opening_with_one_missing_Å": 5.2, "energy_of_adding_the_first_eV": {"r²SCAN+rVV10": -0.1, "rev-vdW-DF2": 0.21, "optB88-vdW": 0.15, "spread": "0.31 eV (310%)"}, "notes_on_the_results": {"doubts": ["By r²SCAN+rVV10 this form wouldn't be taken up in 100 s at 100 Pa and then stay for a second, between 100 and 300 °C, so the layer may not form.", "At 200 °C, with the inhibitor at 100 Pa and what it gives off at 0.1 Pa, this layer's free energy is about 2.2 eV a cell above that of the clean face, by r²SCAN+rVV10 and a lone molecule's thermal terms. So it would fill only with more of the inhibitor, or less of that gas."]}}, "SiOCH": {"form": "a layer of SiC₃H₉ from SiMe₃(NMe₂), held by Si–O bonds, in place of some of the face's H (SiMe₃(NMe₂) + H* → SiC₃H₉* + C₂H₇N)", "doubts": ["Some of these results are doubtful; see the notes after them."], "molecules_in_the_cell": 1, "molecules_per_nm2": 0.7, "height_Å": 3.1, "bonds_to_the_face": {"Si–O": {"for_each_molecule": 1.0, "mean_Å": 1.65}}, "share_of_the_face_hidden_from_above": 0.2, "widest_opening_from_above_Å": 10.4, "face's_protons_left_in_the_cell": {"O–H": 1}, "energy_of_adding_the_first_eV": {"r²SCAN+rVV10": -1.0, "rev-vdW-DF2": -0.94, "optB88-vdW": -1.09, "HSE06-D3(BJ)": -1.1, "ωB97M-V": -1.03, "spread": "0.16 eV (16%)"}, "loss_by_H₂": {"equation": "C₃H₉Si* + H₂ → C₃H₁₀Si + H*", "top_eV": {"r²SCAN+rVV10": 2.55, "rev-vdW-DF2": 2.48, "optB88-vdW": 2.53, "HSE06-D3(BJ)": 2.57, "ωB97M-V": 2.67, "spread": "0.19 eV (7%)"}, "reaction_energy_with_the_by_product_in_the_gas_eV": {"r²SCAN+rVV10": 1.37, "rev-vdW-DF2": 1.31, "optB88-vdW": 1.5, "HSE06-D3(BJ)": 1.38, "ωB97M-V": 1.38, "spread": "0.19 eV (14%)"}, "vibrations": "calculated", "log10_rate_per_molecule_per_second": {"r²SCAN+rVV10": [-27.3, -21.4, -17.4], "rev-vdW-DF2": [-26.5, -20.7, -16.8], "optB88-vdW": [-27.1, -21.2, -17.2], "HSE06-D3(BJ)": [-27.5, -21.5, -17.5], "ωB97M-V": [-28.8, -22.6, -18.4], "spread": [2.3, 1.9, 1.6]}}, "notes_on_the_results": {"doubts": ["The layer that we call full hides 20% of the face, not counting the face's own groups, and has an opening 10.4 Å wide. One more molecule can be added, and only our criterion on its energy stops the layer there."]}}}, "precursor_on_a_full_layer": {"Cu(111)": "It wasn't calculated, since this layer isn't shown to stay at any of these temperatures, by any of the methods.", "SiOCH": {"cell": "1.45 nm², with 121 atoms in the slab and its layer, 1×1 k-points and a cutoff of 540 eV", "not_searched": ["No attack on the inhibitor was searched, since none of the usual sorts suits it and this precursor."], "whole_molecule": {"held_by": "no bond or hydrogen bond, going by distances", "shortest_distances_Å": {"its H to the face's Si": 2.92}, "height_of_its_Ru_above_the_undisturbed_layer's_highest_heavy_atom_Å": -0.1, "bader_charge_of_the_bound_molecule_e": -0.01, "binding_energy_eV": {"r²SCAN+rVV10": -0.55, "rev-vdW-DF2": -0.48, "optB88-vdW": -0.74, "HSE06-D3(BJ)": -0.62, "ωB97M-V": -0.58, "spread": "0.26 eV (47%)"}, "vibrations": "estimated", "desorption": {"log10_rate_constant_per_second": {"r²SCAN+rVV10": [12.4, "at once", "at once"], "rev-vdW-DF2": ["at once", "at once", "at once"], "optB88-vdW": [10.1, 11.5, 12.5], "HSE06-D3(BJ)": [11.5, 12.6, "at once"], "ωB97M-V": [12.0, "at once", "at once"]}}}, "fastest_reaction_by_r²SCAN+rVV10_at_250_C": {"equation": "Ru(tmm)(CO)₃ → Ru(tmm)(CO)₂* + CO", "sort": "loss of its CO to the gas", "lengths_at_its_top_Å": {"Ru–C, parting": 2.91, "Ru–O, forming": 2.83}, "barrier_eV": {"r²SCAN+rVV10": 1.89, "rev-vdW-DF2": 1.91, "optB88-vdW": 1.82, "HSE06-D3(BJ)": 1.93, "ωB97M-V": 1.63, "spread": "0.30 eV (16%)"}, "top_eV": {"r²SCAN+rVV10": 1.34, "rev-vdW-DF2": 1.43, "optB88-vdW": 1.09, "HSE06-D3(BJ)": 1.3, "ωB97M-V": 1.06, "spread": "0.37 eV (28%)"}, "reaction_energy_with_the_by_product_in_the_gas_eV": {"r²SCAN+rVV10": 1.37, "rev-vdW-DF2": 1.45, "optB88-vdW": 1.18, "HSE06-D3(BJ)": 1.31, "ωB97M-V": 0.98, "spread": "0.47 eV (34%)"}, "desorption_barrier_of_the_by_product_eV": {"r²SCAN+rVV10": 0.22, "rev-vdW-DF2": 0.19, "optB88-vdW": 0.31, "HSE06-D3(BJ)": 0.26, "ωB97M-V": 0.24, "spread": "0.12 eV (55%)"}, "vibrations": "estimated", "log10_prefactor_per_second_at_250_C": 13.3}, "log10_rate_of_the_fastest_reaction_per_site_per_second": {"r²SCAN+rVV10": [-17.0, -13.8, -11.6], "rev-vdW-DF2": [-18.0, -14.7, -12.4], "optB88-vdW": [-14.0, -11.4, -9.6], "HSE06-D3(BJ)": [-16.6, -13.5, -11.3], "ωB97M-V": [-13.6, -11.1, -9.3], "spread": [4.4, 3.6, 3.1]}, "other_reactions": [{"equation": "O–H* + Ru(tmm)(CO)₃ → O–Ru(CO)₃(tmm·H)*", "r²SCAN+rVV10": {"top_eV": 1.28}, "notes_on_the_results": {"doubts": ["At 250 °C its product mostly falls back."]}}]}}, "precursor_on_a_layer_with_one_molecule_missing": {"Cu(111)": "It wasn't calculated, since this layer isn't shown to stay at any of these temperatures, by any of the methods.", "SiOCH": "The cell holds one molecule, so this is the clean surface."}, "comparison": {"about": "These are calculated steps on ideal slabs, and no forecast of whether or where a film grows, even where the methods agree. A rule that we built on such steps called 22 of 50 published cases of selective deposition rightly (44%), where always saying “no selectivity” gets 25. What follows comes from the same states as the rates above. The precursor's uptake is how often an empty site gains it for at least a second. Where the bound molecule stays that long, every collision is assumed to count, less any that a calculated saddle before that state turns back. Otherwise it's the collisions times the chance of its likeliest reaction that leaves its central atom there. It has a range where a product can fall back or carry that atom off, or where the whole molecule, if it ignored its neighbours, would fill most sites but leaves within a second, as the further step that uses that state up takes a second or no time. Where r²SCAN+rVV10 has a by-product leave within that second, its calculated exit is the further step, and gives no range. By our own criterion the inhibitor stays where a lone molecule takes the layer's form within 100 s at 100 Pa, and then can't return to the gas within a second. A form that loses an H to a metal, or an acidic one to a bare metallic nitride's N or a metal's adsorbed O (whose hop to the metal is assumed), stays instead unless it's over 0.2 eV uphill in free energy, with that H adsorbed or gone as H₂ at 0.1 Pa, and always where we lack the H's energy. The layer is then taken to be complete, unless heat removes one of its molecules, or takes one over the top of a scission on a metal (other than a β hydrogen's), within a second, which may only thin it, and the precursor then has no rate. Nor has it where a form that wouldn't last crosses such a top, or loses one of two fragments other than H, sooner than it returns to the gas. Otherwise, where no form stays the surface is taken to be clean, though a few molecules may still break there, and where only another form does, whose layer wasn't calculated, the precursor has no rate. A layer is full by our own cut-off on what a further molecule gains, and a missing molecule's site is as it was before the inhibitor came. Further bonds, cross-links and reactions of a molecule's leftover ligands are left out, and only a few sorts of loss were searched. A form that has given off a by-product is assumed not to return, though on a hydroxylated oxide it might, by taking a neighbouring OH's proton.", "the_inhibitor's_fate": {"Cu(111)": {"r²SCAN+rVV10": ["doesn't stay", "doesn't stay", "doesn't stay"], "rev-vdW-DF2": ["doesn't stay", "doesn't stay", "doesn't stay"], "optB88-vdW": ["doesn't stay", "doesn't stay", "doesn't stay"]}, "SiOCH": {"note": "These leave out its decomposition, which has no calculated rate.", "r²SCAN+rVV10": ["stays", "stays", "stays"], "rev-vdW-DF2": ["stays", "stays", "stays"], "optB88-vdW": ["stays", "stays", "stays"], "HSE06-D3(BJ)": ["stays", "stays", "stays"], "ωB97M-V": ["stays", "stays", "stays"]}}, "log10_of_the_precursor's_uptake_on_Cu(111)_over_that_on_SiOCH": {"without the inhibitor": {"r²SCAN+rVV10": [10.9, "8.8 to 10.2", "5.8 to 11.0"], "rev-vdW-DF2": [6.0, "2.7 to 7.3", "0.8 to 8.3"], "optB88-vdW": ["3.1 to 5.0", "0.7 to 5.3", "-1.4 to 6.6"], "spread": [7.8, 8.1, 7.2]}}, "at_250_C": {"the inhibitor": "By r²SCAN+rVV10, on Cu(111) the inhibitor doesn't stay, and on SiOCH it stays. On SiOCH one more molecule would still lower the free energy, by about 0.4 eV, so a real layer may be denser, and may block better. On SiOCH the layer that we call full hides only 20% of the face, not counting any groups of the face's own. On SiOCH no rate is given for the layer's loss by heat.", "without the inhibitor": "By r²SCAN+rVV10, on Cu(111) the precursor is taken up by reacting (Ru(tmm)(CO)₃ → Ru(tmm)(CO)₂* + CO*), at very roughly 10^3 s⁻¹, or at about 10^4 s⁻¹ if the product of another path (Ru(tmm)(CO)₃ → Ru(CO)₃* + tmm*), which can fall back, is used up at once. On Cu(111) the top is approximate, so the rate is rough. On SiOCH the precursor is taken up by reacting (O–H* + Ru(tmm)(CO)₃ → O–Ru(CO)₃(tmm·H)*), at about 10^-6 s⁻¹. On SiOCH that reaction may have an easier way than the one that is given, so the rate may be too low. Its calculated uptake is at least tenfold faster on Cu(111) by r²SCAN+rVV10 and rev-vdW-DF2, but left undecided between the two by optB88-vdW."}}, "run_times": {"about": "Measured hours of all the calculations that this pair draws on, most of which other records share. A card is a GPU.", "programs": ["dft", "dft", "PET-MAD-S 1.6.0", "dft-python", "simple-dftd3 1.7"], "r²SCAN+rVV10": {"core_hours": 1111.35, "card_hours": 0.31}, "rev-vdW-DF2": {"core_hours": 94.82}, "optB88-vdW": {"core_hours": 84.22}, "HSE06-D3(BJ)": {"core_hours": 2.13, "card_hours": 0.15}, "ωB97M-V": {"core_hours": 5.09, "card_hours": 0.31}, "searches, and other runs": {"core_hours": 490.77, "card_hours": 0.16}}}